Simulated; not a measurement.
{"formula": "Rb2CoCrSe4", "space_group": "Fddd", "property": "refractive index and optical absorption", "method": {"name": "r²SCAN+rVV10 by independent particles, moved to HSE06's gap, without excitons, local fields, phonons or spin–orbit coupling", "program": "dft", "known_error": "We have no test on magnets, and in our tests on 54 other crystals with direct gaps over 1.2 eV, it missed the refractive index measured below the gap by 3% on average."}, "notes": ["HSE06 can open a false gap in a magnetic chalcogenide, pnictide or intermetallic compound of V, Cr, Fe, Co or Ni that is really a metal, or make a real gap far too wide: in one of our tests three times the measured one.", "The onsets share the error of HSE06's gap. In our tests on 44 magnetic insulators of 3d metals, HSE06 missed the measured gap, mostly an edge of absorption, by 0.7 eV on average, and was usually too wide.", "Coordinates of k are in the reciprocal axes of the conventional cell.", "The remaining notes are on the crystal's structure and ground state.", "r²SCAN's large moments can open a gap in a chalcogenide or pnictide of Fe, Co or Ni that is really a metal, as FeSe is, though a real gap may also be over twice as wide.", "r²SCAN+rVV10 can choose the wrong magnetic order, or give one to a crystal that really has none."], "caution": "Some of these results are doubtful; see the notes after them.", "structure": {"origin_choice": 2, "cell": {"a": 5.608, "b": 13.537, "c": 24.06}, "sites": [["Rb", "16g", 0.125, 0.125, 0.4448], ["Co", "8a", 0.125, 0.125, 0.125], ["Cr", "8b", 0.125, 0.125, 0.625], ["Se", "32h", 0.119, 0.2797, 0.9312]], "relaxed_in": "r²SCAN+rVV10", "starting_structure": "a calculated one from the Alexandria database"}, "values": {"refractive_index_at_long_wavelengths": 2.65, "electronic_permittivity": 7.03, "refractive_index_at_589_nm": 2.6, "refractive_index_at_589_nm_by_polarisation": {"along a": 2.96, "along b": 2.28, "along c": 2.5}, "birefringence_at_long_wavelengths": 0.807, "birefringence_at_589_nm": 0.683, "abbe_number": null, "onset_of_direct_absorption_at_1_per_μm_eV": 1.28, "onset_above_band_gap_eV": 0.07, "onset_of_direct_absorption_at_10_per_μm_eV": 1.29, "direct_absorption_at_589_nm_per_μm": 7.0, "efficiency_of_an_ideal_solar_cell_0.5_μm_thick_by_direct_absorption_percent": 30.6}, "ground_state": {"method": "r²SCAN+rVV10", "program": "dft", "energy_above_hull_meV_per_atom": 43, "magnetic_order": "antiferromagnetic"}, "notes_on_the_results": {"notes": ["Every transition is moved up by 0.89 eV, which makes the least direct gap 1.28 eV, as in HSE06. The band gap in HSE06 is 1.21 eV, and without phonons nothing is absorbed between the two.", "The transition across r²SCAN+rVV10's least direct gap, at a point near k = (0.4, 0, 1), is weak: its Kane energy 2|p|²/m is 0.10 eV, as a mean over polarisations (0.31 along a, 0.00 along b and 0.00 along c). No transition at that point up to 3.0 eV higher has a mean Kane energy of 1 eV. But absorption is strong just above that gap, so the transition across the least direct gap doesn't describe the edge.", "Some polarisation reaches 1 per μm at 1.28 eV, and at 1.52 eV all of them do, a spread of 0.24 eV. By axis, it is first reached at 1.28 eV along a, 1.28 eV along b and 1.52 eV along c.", "Up to 8 eV, the mean ε₂, smoothed by 0.1 eV, has 5 peaks, of which the lowest in energy and the most prominent are 5.6 at 1.4 eV, 5.6 at 2.4 eV, 5.6 at 3.9 eV and 4.2 at 5.4 eV.", "Light of 589 nm lies above the direct gap, so the index there is the real part of a complex one, which we haven't tested and which can change fast with the wavelength. The mean index doesn't rise from 656 nm to 486, where it is 2.49 and 2.15, so it has no Abbe number.", "Sunlight (AM1.5G) offers 39.5 mA/cm² above the band gap of 1.21 eV, of which a film 500 nm thick on a mirror, with no reflection at its front, absorbs 36.3 by direct transitions. With only the radiative loss of a perfect absorber with that gap, a film's efficiency would be 30.6%. That is as uncertain as the absorption near the edge.", "The shift exceeds the gap that it corrects, so the strength of the absorption near the edge is uncertain. Where that absorption is strong, the index is uncertain too, even at long wavelengths. In a magnet one shift for all transitions is crude, and those within an ion's own shell, which colour many such crystals, are missing."]}, "run_times": {"this_property": ["HSE06 single point with band energies (16 atoms, 24 k-points, bands at 1 k-point, spin-polarised): 2.5 min on 16 vCPUs (Intel Xeon).", "r²SCAN+rVV10 single point with independent-particle optics (16 atoms, 120 k-points, 214 bands, k·p interpolation between the k-points, spin-polarised): 78 s on 16 vCPUs (AMD EPYC).", "r²SCAN+rVV10 single point with independent-particle optics (16 atoms, 120 k-points, 1 k-point for the optics, 41 empty bands, spin-polarised): 96 s on 16 vCPUs (AMD EPYC).", "Together these used 86 vCPU-minutes."]}}